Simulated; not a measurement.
{"formula": "CaAlO(BO3)", "space_group": "Ccc2", "property": "point defect", "of": {"defect": "Ce on Ca's site"}, "method": {"name": "HSE06 supercell at one k-point, with the atoms held where r²SCAN left them after a search in PBEsol, and corrected for its size", "program": "VASP 6.6.1, with our DFT code for the band gap and the permittivities, and pydefect 0.10.1 for the correction", "known_error": "Levels of a 4f shell weren't checked against measurement, but in r²SCAN Eu's lay 1.1 and 2.9 eV nearer the valence band, in two crystals, than an empirical model of spectra puts them."}, "notes": ["Charges from +2 to 0 were calculated, in a supercell of 84 atoms whose images lie 10.1 Å apart. There, at one mean-value k-point, away from Γ, VASP relaxed twelve defect structures with PBEsol, and then, with r²SCAN, the best at each charge that the defect held. A relaxation stops, often at its first step in the second functional, once it is predicted to gain under 4 meV more in the first or 8 meV in the second, and that gain is counted. One that runs out of steps may have up to 50 meV left. The size correction (after Kumagai and Oba) uses a static permittivity of 5.4 to 8.5 by axis.", "Each charge's spin was chosen at a k-point that splits degenerate levels, and in PBEsol unless another came close there, so a higher one may be the true one. Only the nearest neighbours are listed, so longer bonds may be left out.", "The remaining notes are on the crystal's structure and ground state.", "The gap in r²SCAN is typically 20 to 30% too narrow, by our tests."], "caution": "Some of these results are doubtful; see the notes after them.", "values": {"host_band_gap_eV": 6.59, "stable_charges": [2, 1, 0], "further_charges_may_be_stable": true, "transition_levels": [{"charges": "+2/+1", "above_valence_band_eV": 1.6, "below_conduction_band_eV": 4.98}, {"charges": "+1/0", "above_valence_band_eV": 6.25, "below_conduction_band_eV": 0.33}]}, "structure": {"cell": {"a": 8.259, "b": 15.232, "c": 5.751}, "sites": [["Ca", "8d", 0.1426, 0.093, 0], ["Al", "8d", 0.0136, 0.294, 0.2713], ["B", "8d", 0.2368, 0.39, 0.5342], ["O", "8d", 0.0316, 0.2332, 0.018], ["O", "8d", 0.131, 0.0579, 0.5632], ["O", "8d", 0.1511, 0.3671, 0.7316], ["O", "8d", 0.1881, 0.3611, 0.3169]], "relaxed_in": "r²SCAN", "starting_structure": "a measured one from the Crystallography Open Database"}, "ground_state": {"method": "r²SCAN", "program": "our DFT code", "energy_above_hull_meV_per_atom": 10, "magnetic_order": "none"}, "notes_on_the_results": {"notes": ["VASP then ran HSE06 on three of the defect's structures and on the perfect cell, with the atoms held. Those are the states that were stable in r²SCAN or might become so, with any other spin that lay lowest in PBEsol but that neither of the two could hold, and the hybrid hasn't tested any other charge. The valence-band top is the perfect cell's highest level, moved by r²SCAN's step from its k-point to the true top, and the gap of 6.6 eV is HSE06's by our DFT code.", "As the Fermi level rises through the gap, the defect's charge goes from +2 to +1, then 0. (+2/+1) lies 1.60 eV above the valence-band top and 4.98 eV below the conduction-band bottom. (+1/0) lies 6.25 eV above the valence-band top and 0.33 eV below the conduction-band bottom. No negative state was found to be stable in the gap.", "Counting from the valence-band top, the study from r²SCAN's energies, in the same gap, has (+2/+1) at 2.03 eV; (+1/0) at 5.91 eV.", "At a charge of +2, it has 7 O at 2.23 to 2.52 Å, where Ca had 6 O at 2.33 to 2.57 Å. At a charge of +1, with one unpaired electron and 99% of the atoms' spin on one Ce, it has 7 O at 2.36 to 2.75 Å, where Ca had 6 O at 2.33 to 2.57 Å. At a charge of 0, with two unpaired electrons and 93% of the atoms' spin on one Ce, it has 6 O at 2.42 to 2.66 Å, where Ca had 6 O at 2.33 to 2.57 Å.", "At a charge of +2 at least one starting structure didn't settle, or rearranged the whole cell, and is left out. Where Ce has a partly filled d or f shell, its levels are less sure, since its structures and spins come from semilocal functionals, and a hybrid too can misplace such a shell. Spin–orbit coupling is left out, though it is strong in the f shell of Ce. No run was made at a negative charge, since the search stops where PBEsol shows no level of the defect's own for more electrons, so such a state isn't ruled out.", "HSE06 often makes so wide a gap too narrow, by a few tenths of an eV or, in the widest, by over 2 eV, so levels may lie further from one edge or both than is given, and one just inside the true gap may be missed."]}, "run_times": {"this_property": ["Our DFT code, r²SCAN single point (28 atoms, 24 k-points): 9 s on 4 vCPUs (AMD EPYC).", "Our DFT code, HSE06 single point (28 atoms, 24 k-points): 47 s on 16 vCPUs (AMD EPYC).", "Our DFT code, r²SCAN single point with band energies (28 atoms, 48 k-points, bands at 4 k-points): 24 s on 4 vCPUs (AMD EPYC).", "Our DFT code, r²SCAN DFPT Γ-point phonons, permittivity and Born charges with their ground state (28 atoms, 24 k-points, further k-points of its own for the field's response): 74 s on 16 vCPUs (AMD EPYC).", "pydefect, finite-size charge corrections, 9 runs: 2 to 3 s each on 4 vCPUs (AMD EPYC), summing to 25 s.", "Its runs, timed or not, include those on the perfect crystal, and the semilocal search for the defect's structures."]}}